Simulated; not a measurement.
{"formula": "TiCo4Pt", "space_group": "F-43m", "property": "band gap", "method": {"name": "HSE06, without phonons or spin–orbit coupling", "program": "dft", "known_error": "In our tests HSE06 closed several narrow gaps, of up to 0.3 eV, and an optical one of 0.75 eV. A zero can also be false where the real crystal has a lower symmetry."}, "notes": ["The remaining notes are on the crystal's structure and ground state.", "r²SCAN puts the magnetic metals Cr, Fe and Co too low in energy beside many of their compounds, so one that has been made can seem unstable, most of all where that element is among its competing phases.", "r²SCAN can give a metal moments that are too large, or that the real one lacks, and can choose the wrong order."], "values": {"band_gap_eV": 0.0}, "structure": {"cell": {"a": 6.666}, "sites": [["Ti", "4a", 0, 0, 0], ["Co", "16e", 0.6254, 0.6254, 0.6254], ["Pt", "4c", 0.25, 0.25, 0.25]], "relaxed_in": "r²SCAN", "starting_structure": "a calculated one from the Alexandria database"}, "ground_state": {"method": "r²SCAN", "program": "dft", "energy_above_hull_meV_per_atom": 53, "band_gap_eV": 0.0, "band_gap_with_spin_orbit_eV": 0.0, "magnetic_order": "ferrimagnetic"}, "notes_on_the_results": {"notes": ["Neither spin has a gap at the Fermi level in HSE06."]}, "run_times": {"this_property": ["HSE06 single point with band energies (6 atoms, 6×6×6 k-mesh, bands at 8 k-points, spin-polarised): 46 s on 16 vCPUs (AMD EPYC).", "HSE06 single point (6 atoms, 6×6×6 k-mesh, spin-polarised): 28 s on 16 vCPUs (AMD EPYC).", "Together these used 20 vCPU-minutes."]}}